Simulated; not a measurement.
{"material": "amorphous C₄₈B₂₆N₂₆ at 3.254 g/cm³", "family": "covalent amorphous films", "design": {"base": "C", "second": "B", "second_percent": 26, "third": "N", "third_percent": 26, "fourth": null, "fourth_percent": 0, "packing": 91}, "nominal_atomic_percent": {"B": 26.0, "C": 48.0, "N": 26.0}, "method": "One cell of this glass, which learned potentials quenched from the melt and DFT then relaxed. One cell's values scatter about the glass's. Springs hindered gas molecules from forming while it was hot, and where there is Si they also hinder any O from bonding to C or H. The density is an input. So fast a quench leaves far more dangling bonds than a real film has, and the composition may really crystallise or unmix. VASP then calculated the cells in r²SCAN+rVV10 at one k-point, without spin. A cell counts as relaxed if no force is over 0.15 eV/Å. A learned potential proposes how the ions follow a strain or a field, and directions in which it slides are pinned. That can leave one cell's modulus a fifth too high. The moduli are Voigt's averages, an upper bound. Neighbours are counted within 0.4 Å of the sum of their covalent radii but not across four-membered rings, and their means are over the atoms other than hydrogen. The mean bond length averages each kind of bond's median, and leaves out bonds to hydrogen. The formation energy is from the elements' crystals and molecules, whose runs had their own cutoff and k-meshes, with no correction. The electrons' responses are plain r²SCAN's. The spectrum is of independent electrons on a finer mesh, with the empty bands raised by HSE06's shift. The index is at 633 nm, from ε∞ in a finite field, with that spectrum's dispersion. A defect's absorption can pull a cell's index below √ε∞.", "check_against_measurements": {"summary": "Against measurements on deposited films, at their measured densities, this method's mean error, and its root-mean-square error in a change, were: Young's modulus 15% high and 31% (9 cases, and 4 with no value); index 31% high and 76% (10 cases, and 7 with no value); dielectric constant κ 4% low and 23% (13 cases, and 1 with no value). Over amorphous materials of all sorts, they were 1% high and 2% for 50 bond lengths, and 1% high and 13% for 53 coordination numbers. The index did no better than predicting no change. No formation energy or thermal conductivity was compared.", "properties": {"Young's modulus": {"bar": "missed, with an error in a change of 31%, against a bar of 22% and 143% for predicting no change", "least_change_taken_as_resolved": "37%"}, "dielectric constant κ": {"bar": "missed, with an error in a change of 23%, against a bar of 15% and 40% for predicting no change", "least_change_taken_as_resolved": "27%"}, "mean bond length": {"bar": "missed, with an error in a change of 2.7% among films, against a bar of 2% and 22% for predicting no change", "least_change_taken_as_resolved": "4%"}, "mean coordination number": {"bar": "missed, with an error in a change of 13% (15% among films), against a bar of 10% and 69% for predicting no change", "least_change_taken_as_resolved": "17%"}}, "failed": {"refractive index": "an error in a change of 76%, against a bar of 3.5% and 18% for predicting no change"}}, "atoms_in_the_cell": {"B": 26, "C": 48, "N": 26}, "density_g_per_cm3": 3.254, "youngs_modulus_gpa": 679.977, "mean_coordination": 3.74, "mean_bond_length_angstrom": 1.522, "formation_energy_ev_per_atom": 0.002, "pressure_gpa": 24.003, "static_dielectric_constant": 11.133, "refractive_index": 2.739, "bulk_modulus_gpa": 377.269, "shear_modulus_gpa": 283.417, "electronic_dielectric_constant": 8.126, "hse06_gap_between_levels_at_gamma_ev": 1.514, "failures": [], "structure_from_the_learned_potential": {"cubic_cell_side_angstrom": 8.543, "positions_angstrom": {"B": [[7.589, 0.42, 7.031], [7.253, 3.734, 1.95], [0.861, 5.142, 1.548], [2.774, 7.359, 2.342], [2.038, 0.809, 1.476], [2.744, 3.327, 1.321], [4.476, 3.466, 8.141], [3.404, 5.533, 1.034], [6.61, 2.502, 0.049], [1.752, 0.163, 6.526], [3.917, 8.026, 0.627], [6.215, 0.106, 3.091], [4.363, 4.281, 4.734], [7.767, 6.562, 1.004], [6.07, 8.54, 0.47], [3.84, 3.515, 2.554], [2.419, 0.261, 4.091], [5.533, 2.024, 1.791], [1.53, 7.286, 0.178], [0.374, 7.583, 3.078], [4.33, 1.981, 4.091], [4.623, 7.387, 7.154], [5.382, 5.935, 0.456], [7.212, 5.867, 3.455], [2.979, 2.132, 5.718], [2.309, 3.967, 7.25]], "C": [[7.289, 5.136, 7.68], [7.599, 5.584, 5.223], [6.081, 6.983, 3.635], [0.081, 3.319, 7.39], [0.559, 2.583, 1.736], [8.508, 4.562, 4.863], [8.1, 1.478, 1.884], [0.81, 2.263, 6.891], [2.095, 4.038, 3.975], [7.487, 0.711, 5.395], [3.532, 7.714, 4.536], [0.488, 0.905, 7.031], [8.227, 6.889, 5.589], [4.156, 5.472, 5.711], [0.274, 5.536, 7.643], [0.045, 0.934, 4.466], [7.254, 3.579, 7.554], [0.429, 2.32, 4.313], [0.739, 7.291, 4.598], [3.114, 6.736, 6.903], [4.768, 8.347, 5.101], [5.043, 2.953, 6.679], [6.317, 1.542, 5.291], [5.372, 0.868, 4.298], [3.162, 1.584, 8.079], [6.321, 3.7, 6.315], [6.529, 5.259, 6.302], [6.603, 4.523, 3.011], [1.654, 6.188, 5.164], [6.663, 3.014, 4.999], [5.375, 6.26, 6.134], [7.94, 0.421, 3.101], [5.748, 3.77, 3.889], [1.752, 2.663, 3.993], [3.092, 6.559, 5.418], [4.514, 0.312, 6.501], [2.808, 1.721, 4.118], [7.159, 7.896, 5.809], [1.276, 4.908, 4.615], [0.804, 6.45, 6.548], [4.91, 6.523, 2.923], [3.179, 0.966, 6.739], [3.398, 5.233, 7.096], [8.064, 3.27, 4.645], [1.19, 0.064, 4.985], [8.345, 0.319, 0.973], [5.837, 7.311, 5.165], [5.555, 1.453, 6.682]], "N": [[1.027, 0.092, 0.626], [4.209, 2.952, 5.497], [1.771, 2.246, 1.622], [2.247, 4.741, 1.39], [4.787, 5.729, 1.847], [1.917, 2.836, 6.365], [2.882, 6.983, 0.938], [3.749, 7.062, 3.282], [6.79, 5.622, 0.35], [4.257, 5.032, 8.303], [1.883, 8.383, 2.694], [3.278, 0.77, 0.57], [6.477, 1.118, 7.811], [3.369, 4.31, 3.631], [5.103, 7.451, 0.038], [1.802, 7.321, 7.223], [5.003, 2.806, 3.018], [7.412, 7.975, 0.693], [0.533, 6.162, 0.358], [3.022, 2.967, 8.361], [5.299, 2.834, 0.551], [0.905, 4.309, 7.593], [0.095, 3.85, 1.671], [8.373, 6.299, 2.437], [5.484, 0.513, 1.773], [6.993, 2.311, 1.578]]}}, "structure_relaxed_by_dft": {"cubic_cell_side_angstrom": 8.543, "positions_angstrom": {"B": [[7.45, 0.169, 7.425], [7.223, 3.775, 1.876], [0.81, 5.158, 1.566], [2.854, 7.281, 2.306], [2.074, 0.783, 1.48], [2.742, 3.291, 1.311], [4.455, 3.46, 8.142], [3.146, 5.478, 0.745], [6.57, 2.501, 0.079], [1.613, 0.177, 6.465], [3.802, 7.925, 0.444], [6.278, 0.21, 3.13], [4.375, 4.304, 4.712], [7.768, 6.594, 0.928], [6.0, 0.027, 0.568], [3.823, 3.499, 2.569], [2.47, 0.228, 4.055], [5.534, 2.055, 1.818], [1.485, 7.297, 0.148], [0.401, 7.598, 3.051], [4.384, 1.994, 4.128], [4.617, 7.391, 7.214], [5.39, 5.887, 0.562], [7.291, 5.862, 3.373], [2.957, 2.154, 5.688], [2.283, 3.925, 7.256]], "C": [[7.3, 5.121, 7.67], [7.611, 5.581, 5.323], [6.193, 6.932, 3.839], [0.047, 3.322, 7.372], [0.56, 2.589, 1.777], [8.452, 4.616, 4.765], [8.099, 1.496, 1.885], [0.712, 2.262, 6.801], [2.095, 4.054, 3.966], [7.641, 0.749, 5.53], [3.598, 7.723, 4.498], [0.219, 0.923, 6.818], [8.24, 6.904, 5.631], [4.165, 5.496, 5.708], [0.272, 5.509, 7.63], [0.057, 0.92, 4.419], [7.236, 3.58, 7.55], [0.413, 2.318, 4.272], [0.726, 7.284, 4.578], [3.094, 6.761, 6.894], [4.821, 8.35, 5.121], [5.03, 2.972, 6.682], [6.394, 1.556, 5.378], [5.471, 0.885, 4.358], [3.137, 1.553, 8.044], [6.304, 3.71, 6.311], [6.516, 5.255, 6.323], [6.405, 4.701, 2.79], [1.659, 6.187, 5.142], [6.668, 3.037, 4.984], [5.379, 6.276, 6.192], [7.954, 0.419, 3.09], [5.744, 3.808, 3.872], [1.773, 2.646, 3.982], [3.115, 6.58, 5.391], [4.505, 0.314, 6.517], [2.829, 1.704, 4.043], [7.187, 7.909, 5.986], [1.265, 4.93, 4.558], [0.822, 6.413, 6.522], [5.083, 6.497, 3.069], [3.129, 0.966, 6.694], [3.376, 5.243, 7.075], [8.051, 3.273, 4.604], [1.238, 0.057, 4.932], [8.384, 0.392, 0.945], [5.906, 7.349, 5.277], [5.54, 1.475, 6.707]], "N": [[1.05, 0.107, 0.642], [4.186, 2.968, 5.48], [1.767, 2.233, 1.634], [2.201, 4.712, 1.338], [5.294, 5.535, 2.127], [1.851, 2.801, 6.345], [2.829, 6.923, 0.875], [3.889, 7.057, 3.212], [6.801, 5.642, 0.327], [4.222, 5.024, 8.356], [1.96, 8.315, 2.672], [3.314, 0.742, 0.539], [6.357, 1.119, 7.892], [3.364, 4.355, 3.607], [5.086, 7.405, 0.159], [1.754, 7.339, 7.192], [5.007, 2.823, 3.031], [7.439, 8.052, 0.49], [0.519, 6.167, 0.327], [2.994, 2.932, 8.338], [5.281, 2.891, 0.583], [0.899, 4.269, 7.659], [0.082, 3.866, 1.739], [8.378, 6.335, 2.394], [5.529, 0.547, 1.87], [6.995, 2.342, 1.579]]}}, "run_times": ["melt and quenches on learned NEPs in LAMMPS, and an anneal on PET-MAD-S 1.6, 6 runs (100 atoms): 7,917 to 11,044 s each on 4 vCPUs (AMD EPYC).", "r²SCAN+rVV10 relaxation in VASP, 6 runs (100 atoms): 300 to 1,656 s each on 16 vCPUs (AMD EPYC, Intel Xeon).", "r²SCAN response to a field in VASP, 4 runs (100 atoms): 526 to 1,107 s each on 16 vCPUs (AMD EPYC).", "r²SCAN+rVV10 force constants in VASP, 2 runs (100 atoms): 697 to 781 s each on 16 vCPUs (AMD EPYC).", "r²SCAN+rVV10 elastic constants in VASP, 5 runs (100 atoms): 429 to 1,327 s each on 16 vCPUs (AMD EPYC, Intel Xeon).", "HSE06 levels in VASP, 4 runs (100 atoms): 40 to 257 s each on 16 vCPUs (AMD EPYC, Intel Xeon).", "r²SCAN optical spectrum in VASP, 4 runs (100 atoms): 152 to 422 s each on 16 vCPUs (AMD EPYC).", "r²SCAN+rVV10 force constants in VASP, with no result, 2 runs: 364 to 405 s each on 16 vCPUs (AMD EPYC).", "r²SCAN+rVV10 elastic constants in VASP, with no result: 393 s on 16 vCPUs (AMD EPYC)."]}